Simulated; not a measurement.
{"formula": "RbHf2Se4", "space_group": "C2/m", "property": "relaxed structure and formation energy", "method": {"name": "r²SCAN+rVV10", "program": "dft"}, "notes": ["A learned potential took the relaxation's first steps, and DFT finished it. No distortion of lower symmetry was looked for, except any that an order of spins or orbitals brings, so the crystal may be unstable against one.", "The values with spin–orbit coupling rest on a further run, with no atom moved. All the others leave it out.", "The hull is built from a list of measured and predicted phases of these elements, in the same method. Most of those were relaxed by a learned potential and then loosely by DFT, which in a few left the potential's cell as it was.", "In our tests the cohesive energies of 22 transition metals missed by 0.4 eV per atom on average, and a compound carries its elements' errors in proportion.", "The states at the Fermi level are averaged over about 0.1 eV.", "A label such as Se1 counts that element's sites, in the structure's order.", "The formation energy is relative to bcc Rb, hcp Hf and trigonal Se.", "Our list of phases has no other structure of this formula, so none was compared."], "values": {"formation_energy_eV_per_atom": -1.56, "energy_above_hull_meV_per_atom": 0, "cohesive_energy_eV_per_atom": 5.13, "band_gap_eV": 0.0, "states_at_fermi_level_per_eV_per_atom": 0.34, "unenhanced_sommerfeld_coefficient_mJ_per_K2_per_mol_of_atoms": 0.79, "density_g_per_cm3": 6.14, "volume_Å3_per_atom": 29.31, "magnetic_order": "none", "formation_energy_with_spin_orbit_eV_per_atom": -1.557, "band_gap_with_spin_orbit_eV": 0.0, "states_at_fermi_level_with_spin_orbit_per_eV_per_atom": 0.34, "dimensions_of_bonding": 3, "is_polar": false, "nearest_neighbours_Å": {"Hf–Se": 2.68, "Rb–Se": 3.39}, "neighbours": {"Rb": "6 Se (4 at 3.39 and 2 at 3.44 Å)", "Hf": "6 Se (4 at 2.68 and 2 at 2.70 Å) [HfSe₆ octahedron]", "Se1": "3 Hf at 2.68 Å and 1 Rb at 3.44 Å", "Se2": "3 Hf (1 at 2.68 and 2 at 2.70 Å) and 2 Rb at 3.39 Å"}, "shortest_distances_of_other_pairs_Å": {"Hf–Hf": 3.69, "Rb–Rb": 3.78}, "lowest_mixture_of_other_formulas": [{"formula": "Rb2Hf3Se6", "space_group": "C2/m", "share_of_atoms": 0.629, "formation_energy_eV_per_atom": -1.551, "structure_is_from": "Alexandria"}, {"formula": "RbHf4Se8", "space_group": "R-3m", "share_of_atoms": 0.371, "formation_energy_eV_per_atom": -1.562, "structure_is_from": "Alexandria"}], "energy_above_that_mixture_meV_per_atom": -5}, "structure": {"cell": {"a": 17.866, "b": 3.785, "c": 6.455, "beta": 109.95}, "sites": [["Rb", "2a", 0, 0, 0], ["Hf", "4i", 0.2511, 0, 0.2558], ["Se", "4i", 0.1544, 0, 0.495], ["Se", "4i", 0.3429, 0, 0.0034]], "relaxed_in": "r²SCAN+rVV10", "before_relaxation": {"source": "a calculated one from the Alexandria database", "space_group": "C2/m", "cell": {"a": 18.151, "b": 3.817, "c": 6.487, "beta": 109.73}, "sites": [["Rb", "2a", 0, 0, 0], ["Hf", "4i", 0.251, 0, 0.2559], ["Se", "4i", 0.1555, 0, 0.497], ["Se", "4i", 0.3422, 0, 0.002]]}}, "notes_on_the_results": {"notes": ["Through its 6 Se, Hf shares edges with 6 Hf. That count leaves out Rb.", "The relaxed crystal is itself among the listed phases, one from Alexandria.", "No lower state came from starting with parallel or opposed spins."], "on_the_method": {"known_error": "On compounds with a large volume per atom in our tests, it missed measured formation enthalpies by 0.06 eV per atom and volumes by 1.7% on average. Its competing phases and elements may have used any of our builds. Put on one zero, their energies agreed within 0.13 meV per atom in nine of ten, but about one magnetic run in fifty ended in another state."}}, "run_times": {"relaxation_and_ground_state": ["The learned potential PET-MAD, first guess at the structure, which DFT may not use (7 atoms): 18 s on 4 vCPUs (Intel Xeon).", "r²SCAN+rVV10 single point, 4 runs (7 atoms): from 22 s (200 k-points, light settings) to 24 s (48 k-points, spin-polarised) on 4 vCPUs (Intel Xeon), summing to 90 s.", "r²SCAN+rVV10 single point, 9 runs: from 9 s (7 atoms, 200 k-points, spin-polarised, light settings) to 25 s (14 atoms, 100 k-points, spin-polarised, light settings) on 16 vCPUs (Intel Xeon), summing to 2.4 min.", "r²SCAN+rVV10 relaxation (7 atoms, 200 k-points, 5 steps): 15 s on 16 vCPUs (Intel Xeon).", "r²SCAN+rVV10 single point with band energies (7 atoms, 225 k-points, bands at 296 k-points): 24 s on 16 vCPUs (Intel Xeon).", "r²SCAN+rVV10 single point with density of states (7 atoms, 135 k-points, 1,080-point k-mesh for the density of states): 13 s on 16 vCPUs (Intel Xeon).", "r²SCAN+rVV10+SOC single point with density of states (7 atoms, 135 k-points, 1,080-point k-mesh for the density of states): 52 s on 16 vCPUs (Intel Xeon).", "Together these used 73 vCPU-minutes."]}}